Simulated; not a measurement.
{"series": "Capture at the levels of v_N–v_Si in β-Si₃N₄", "what_changes": "the charge", "about": "These values are gathered from the members' own records, and the series may have further members that aren't given here. A pair of members is compared in the methods that have both. The methods disagree on it if two put it in opposite orders, each by more than any stated margin, and it's otherwise too close to tell if one is within that margin. Signs are counted likewise. A percentage is null where the mean size is within the margin. Agreement between methods doesn't show that they're right.", "quantities": [{"quantity": "the level above the valence band, in eV", "methods_and_checks": ["DFT, in supercells of 120 to 224 sites, with the screened hybrid HSE06, r²SCAN with 1/ε∞ of exact exchange (DD-r²SCAN), the middle-range hybrid HISS and plain r²SCAN. Each has its own band edges and its own curves, along the line between the two charges' minima. A small v is a vacancy. HSE06's levels passed their lab check, missing 55 measured ones, mostly in Si, Ge and GaN, by 0.13 eV on average (10% of the gap), while HISS's and r²SCAN's failed it. HSE06's differences within a host missed by 0.14 eV, nearly their own mean size, its only three in oxides were about 0.4 eV too shallow, and no gate oxide or silicon nitride was checked."], "members": [{"member": "(+2/+1)", "note": "It lies on site 1 of N's 2 kinds (3 Si at a mean 1.73 Å in the crystal). Its own record has further notes. It's outside the gap in r²SCAN. The search for starts, in HSE06 or r²SCAN, met a state well under its own lowest v_N–v_Si(+2), at this charge or another, in which the host had rearranged further or another defect had formed. That state wasn't taken as a start.", "HSE06": 0.38, "DD-r²SCAN": 1.01, "HISS": 0.95, "r²SCAN": -0.23}, {"member": "(+1/0)", "note": "It lies on site 1 of N's 2 kinds (3 Si at a mean 1.73 Å in the crystal).", "HSE06": 0.98, "DD-r²SCAN": 1.61, "HISS": 1.52, "r²SCAN": 0.42}, {"member": "(-2/-3)", "note": "It lies on site 1 of N's 2 kinds (3 Si at a mean 1.73 Å in the crystal). -2 is never the stable charge.", "HSE06": 2.39, "DD-r²SCAN": 3.03, "HISS": 2.94, "r²SCAN": 1.9}], "agreement": {"margin": 0.03, "all methods": {"on_each_pair's_order": {"disagree": 0}}, "DD-r²SCAN against HSE06": {"on_each_member's_sign": {"disagree": 0}, "on_each_pair's_order": {"disagree": 0}, "mean_difference": 0.633, "mean_absolute_difference_as_percent_of_the_mean_size": 50.7, "mean_absolute_difference_in_changes_between_members_as_percent_of_their_mean_size": 0.5}, "HISS against HSE06": {"on_each_member's_sign": {"disagree": 0}, "on_each_pair's_order": {"disagree": 0}, "mean_difference": 0.553, "mean_absolute_difference_as_percent_of_the_mean_size": 44.3}, "r²SCAN against HSE06": {"on_each_pair's_order": {"disagree": 0}, "mean_difference": -0.553, "mean_absolute_difference_as_percent_of_the_mean_size": 44.3, "mean_absolute_difference_in_changes_between_members_as_percent_of_their_mean_size": 6.0}}}, {"quantity": "the mean of the two charges' relaxation energies, in eV", "methods_and_checks": ["DFT, in supercells of 120 to 224 sites, with the screened hybrid HSE06, r²SCAN with 1/ε∞ of exact exchange (DD-r²SCAN), the middle-range hybrid HISS and plain r²SCAN. Each has its own band edges and its own curves, along the line between the two charges' minima. A small v is a vacancy. These missed their lab check: 20 in HSE06, mostly in GaN, were too large by 0.17 eV on average (53% of their mean), as an offset and not a factor, though changes within a host were good to 28%."], "members": [{"member": "(+2/+1)", "note": "It lies on site 1 of N's 2 kinds (3 Si at a mean 1.73 Å in the crystal). Its own record has further notes. r²SCAN's rests on an extended curve.", "HSE06": 0.73, "DD-r²SCAN": 0.87, "HISS": 0.93, "r²SCAN": 0.54}, {"member": "(+1/0)", "note": "It lies on site 1 of N's 2 kinds (3 Si at a mean 1.73 Å in the crystal).", "HSE06": 0.78, "DD-r²SCAN": 0.93, "HISS": 1.01, "r²SCAN": 0.62}, {"member": "(-2/-3)", "note": "It lies on site 1 of N's 2 kinds (3 Si at a mean 1.73 Å in the crystal). -2 is never the stable charge.", "HSE06": 0.79, "DD-r²SCAN": 0.92, "HISS": 0.98, "r²SCAN": 0.6}], "agreement": {"margin": 0.03, "all methods": {"on_each_member's_sign": {"disagree": 0}, "on_each_pair's_order": {"disagree": 0}}, "DD-r²SCAN against HSE06": {"on_each_member's_sign": {"disagree": 0}, "on_each_pair's_order": {"disagree": 0}, "mean_difference": 0.14, "mean_absolute_difference_as_percent_of_the_mean_size": 18.3, "mean_absolute_difference_in_changes_between_members_as_percent_of_their_mean_size": 33.3}, "HISS against HSE06": {"on_each_member's_sign": {"disagree": 0}, "on_each_pair's_order": {"disagree": 0}, "mean_difference": 0.207, "mean_absolute_difference_as_percent_of_the_mean_size": 27.0, "mean_absolute_difference_in_changes_between_members_as_percent_of_their_mean_size": 66.7}, "r²SCAN against HSE06": {"on_each_member's_sign": {"disagree": 0}, "on_each_pair's_order": {"disagree": 0}, "mean_difference": -0.18, "mean_absolute_difference_as_percent_of_the_mean_size": 23.5, "mean_absolute_difference_in_changes_between_members_as_percent_of_their_mean_size": 50.0}}}, {"quantity": "the classical barrier to capturing a hole, in eV, where the level is in the gap and the curves give one under 2.5", "methods_and_checks": ["DFT, in supercells of 120 to 224 sites, with the screened hybrid HSE06, r²SCAN with 1/ε∞ of exact exchange (DD-r²SCAN), the middle-range hybrid HISS and plain r²SCAN. Each has its own band edges and its own curves, along the line between the two charges' minima. A small v is a vacancy. These missed their lab check: half of 16 in HSE06 were 0.12 to 2.3 eV where the measured activation energy is under 0.09, so a high one doesn't show that the real capture is slow."], "members": [{"member": "(+2/+1)", "note": "It lies on site 1 of N's 2 kinds (3 Si at a mean 1.73 Å in the crystal). Its own record has further notes. DD-r²SCAN's rests on an extended curve.", "HSE06": 0.05, "DD-r²SCAN": 0.01, "HISS": 0.0}, {"member": "(+1/0)", "note": "It lies on site 1 of N's 2 kinds (3 Si at a mean 1.73 Å in the crystal). HSE06's, DD-r²SCAN's and HISS's rest on an extended curve.", "HSE06": 0.04, "HISS": 0.06, "r²SCAN": 0.01}, {"member": "(-2/-3)", "note": "It lies on site 1 of N's 2 kinds (3 Si at a mean 1.73 Å in the crystal). -2 is never the stable charge. HSE06's is 1.5 to 2.3, by where the extension begins. DD-r²SCAN's, HISS's and r²SCAN's rest on an extended curve."}]}]}